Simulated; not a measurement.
{"material": "Ruddlesden–Popper Sr₃Ti₂O₇, as a (001) film at +0.5% biaxial strain", "wanted": "its permittivity, soft modes and gap, as a capacitor's dielectric", "series": ["Ruddlesden–Popper Sr₃Ti₂O₇, as a (001) film under biaxial strain: the strain changes", "Ruddlesden–Popper Srₙ₊₁TiₙO₃ₙ₊₁, as a (001) film at +0.5% biaxial strain: n changes"], "method": "Plane-wave PAW DFT in VASP 6.6.1 (a patched build, r10), at 0 K and without spin, in a neutral periodic cell, Sr₆Ti₄O₁₄. It has a cutoff of 600 eV, mostly the GW potentials, a correction for Pulay stress, and 16 k-points, moved a quarter of a step off Γ. The learned potential PET-MAD searched for distortions from 33 shaken starts, and PBEsol relaxed its lowest minimum. Each functional relaxed the atoms and the lattice itself, and went on downhill wherever a vibration at Γ was unstable, alone or with a strain, whose stiffness was taken from the learned potential. So only distortions with this cell's period were tried. The film is a bulk cell with no surfaces, which can stretch and shear out of its plane. Its strain is counted from the stress-free cell's lattice in the same functional, made tetragonal at its own volume, and is positive in tension. Force constants are by central differences: along all 69 directions in PBEsol, and along the soft and polar ones (18 in r²SCAN+rVV10 and 18 in the LDA) in the others, with PBEsol's between the rest. Optical permittivities and Born charges are by perturbation theory, which VASP doesn't have for meta-GGAs. So each permittivity that is labelled r²SCAN+rVV10 has that functional's structure and forces, but PBEsol's optical part and Born charges on that structure. For fields of 1 MV/cm, the atoms are relaxed at fixed strain under the field's forces on their zero-field Born charges, with the symmetry that the field leaves. Gaps are on a finer mesh through Γ. A hybrid's is for the r²SCAN+rVV10 structure, as PBEsol's gap there plus the hybrid's change from it on a coarse mesh. The dielectric-dependent hybrid is PBE0 with its share of exact exchange set to 1 over PBEsol's mean optical permittivity there.", "definitions": "Permittivities are relative and at fixed strain, for one domain with classical ions at 0 K, and have no part from moving walls, hopping defects or carriers. a, b and c are the conventional axes of the ideal Ruddlesden–Popper structure, as this cell deforms them. Where it shears them, values along a, b and c are along the three perpendicular directions that lie nearest to them. A mean is a third of the trace. A numerical range is for every force constant being 0.1 eV/Å² stiffer or softer, and a permittivity is given as over a value where a direction that carries a dipole is too flat to resolve. The permittivity between two fields is the change in electric displacement over the change in field, each applied to the relaxed cell. An axis's soft mode is the lowest transverse vibration that gives at least a tenth of the ions' permittivity along it, or else the one that gives most. Where several give about a tenth, a slight change in the forces can change which that is. Even with no strain, a film's plane can split equal vibrations, and so their share. A negative frequency is an imaginary one. A polar distortion is one that allows a polarisation which the ions on their ideal sites wouldn't, and may be only a dopant's off-centring. Shifts are from the nearest ideal sites, less the anions' mean shift. Their polarisation has no part from the electrons, and includes that of the atoms that move around a dopant or vacancy, which isn't ferroelectricity. Space groups hold within 0.012 Å, and coordinations are Hoppe's effective ones. A cell's framework is the bonds of the cations on Ti's sites, up to 1.3 times each one's mean length. The cell counts as its phase while it keeps most of the ideal framework's bonds, gains few others, and keeps roughly its shape, so it may be tilted, distorted, or rebuilt around a dopant.", "known_errors": ["Against measurements, where the first method is judged by marks that were set beforehand. In these checks alone, a cell with any polar distortion counts as having a 1/ε of 0, since none of the measured crystals is ferroelectric.", "1/ε of titanates and KTaO₃ at room temperature, in r²SCAN+rVV10, PBEsol and the LDA: 5 values are off by a mean 46%, 61% and 32%, or with signs −43%, −61% and −12% (mark 20%). That misses. Scored again afterwards, with each polar cell's own permittivity: 5 values are off by a mean 36%, 42% and 32%, or with signs −33%, −41% and −12%.", "1/ε of rutile, titanates and BaZrO₃ under 50 K, in r²SCAN+rVV10, PBEsol and the LDA: 6 values are off by a mean 32%, 49% and 31%, or with signs −27%, −49% and −2.7% (mark 20%). That misses.", "1/ε between undoped oxides or their axes, in r²SCAN+rVV10, PBEsol and the LDA: 20 changes are off by 23%, 24% and 26% of their mean size (mark 50%); the sign is right in 20, 20 and 20 of 20 (mark 80%). That passes. Scored again afterwards, with each polar cell's own permittivity: 20 changes are off by 24%, 26% and 26% of their mean size; the sign is right in 20, 19 and 20 of 20.", "Whether a crystal, alloy or strained film is ferroelectric when cold, in r²SCAN+rVV10, PBEsol and the LDA: it's right in 17, 15 and 17 of 19 (mark 80%). That passes.", "Anatase's soft mode under strain, with no measurement on strained rutile, in r²SCAN+rVV10, PBEsol and the LDA: 3 changes are off by 113%, 121% and 62% of their mean size (mark 50%); the sign is right in 3, 3 and 3 of 3 (mark 100%). That misses.", "SrTiO₃'s permittivity between ±1 MV/cm at room temperature, from a fit that is probably extrapolated, and which of two directions in rutile a field lowers more, in r²SCAN+rVV10, PBEsol and the LDA: 1 value is off by 39%, 54% and 17%, or with signs 39%, 54% and 17% (mark 30%); the sign is right in 1, 1 and 1 of 1 (mark 100%). That misses.", "Undoped oxides' soft modes at room temperature, in r²SCAN+rVV10, PBEsol and the LDA: 11 values are off by a mean 17%, 27% and 15%, or with signs −14%, −27% and −9% (mark 15%). That misses.", "Lattice constants from rutile to RuO₂, IrO₂ and SnO₂, in r²SCAN+rVV10, PBEsol and the LDA: 6 changes are off by 10%, 17% and 16% of their mean size (mark 20%); the sign is right in 6, 6 and 6 of 6 (mark 100%). That passes.", "Undoped oxides' lattice constants at room temperature, in r²SCAN+rVV10, PBEsol and the LDA: 12 values are off by a mean 0.2%, 0.3% and 1.2%, or with signs −0.2%, −0.3% and −1.2% (mark 0.5%). That passes.", "Undoped oxides' optical permittivity, which for the first method is PBEsol's on its structure, in r²SCAN+rVV10, PBEsol and the LDA: 7 values are off by a mean 15%, 16% and 15%, or with signs 15%, 16% and 15% (mark 10%). That misses.", "Undoped oxides' gaps, mostly optical ones, in HSE06, the dielectric-dependent hybrid, r²SCAN+rVV10, PBEsol and the LDA: 18 values are off by a mean 8%, 6%, 29%, 42% and 40%, or with signs −2.6%, 3.0%, −29%, −42% and −40% (mark 10%); 11 changes are off by 38%, 20%, 38%, 48% and 43% of their mean size (mark 50%); the sign is right in 10, 11, 10, 9 and 10 of 11 (mark 80%). That passes.", "A ferroelectric cell's permittivity is that of one frozen domain. So a dopant or strain that makes it more polar can lower it here, and yet raise it at room temperature, by bringing the Curie point nearer. No such permittivity has a check against measurements.", "A finer k-mesh moved a soft mode's force constant by up to 0.1 eV/Å² in rutile, anatase and SrTiO₃, which is about 3% of a permittivity of 100, and 30% of one of 1,000. Equivalent axes can differ by as much. Four cases were repeated whole on finer meshes, which moved their gaps by under 1%.", "In the first 63 repeats in Quantum ESPRESSO, with other potentials, PBEsol's 1/ε differed by a median 3%. Soft crystals differed more: KTaO₃'s permittivity was about 330 here and 2,500 there, and BaO's 109 and 75.", "The learned potential slightly favours polar forms. Of the first 135 cells that were searched again from another seed, two ended lower, by 1 and 4 meV per formula unit. "], "static_permittivity_normal_to_the_film": {"r²SCAN+rVV10": 26.8, "PBEsol": 28.2, "LDA": 25.9}, "static_permittivity_along_a_b_c": {"r²SCAN+rVV10": [233, 233, 26.8], "PBEsol": [434, 434, 28.2], "LDA": [181, 181, 25.9]}, "mean_static_permittivity": {"r²SCAN+rVV10": 164, "PBEsol": 299, "LDA": 130}, "optical_permittivity_along_a_b_c": {"PBEsol on the r²SCAN+rVV10 structure": [5.53, 5.53, 5.27], "PBEsol": [5.52, 5.52, 5.28], "LDA": [5.53, 5.53, 5.3]}, "normal to the film": {"static_permittivity's_numerical_range": {"r²SCAN+rVV10": [26.5, 27.1], "PBEsol": [27.9, 28.5], "LDA": [25.6, 26.2]}, "permittivity_between_fields_of_±1_MV_per_cm": {"r²SCAN+rVV10": 26.8, "PBEsol": 28.1, "LDA": 25.9}, "polarisation_gained_in_each_field_uC_per_cm2": {"r²SCAN+rVV10": [2.28, 2.28], "PBEsol": [2.4, 2.4], "LDA": [2.21, 2.21]}, "energy_stored_in_each_field_J_per_cm3": {"r²SCAN+rVV10": [1.14, 1.14], "PBEsol": [1.2, 1.2], "LDA": [1.1, 1.1]}}, "soft_mode_along_a_b_c_per_cm": {"r²SCAN+rVV10": [87, 87, 199], "PBEsol": [62, 62, 191], "LDA": [89, 89, 201]}, "its_share_of_the_ions'_permittivity": {"r²SCAN+rVV10": [0.8, 0.8, 0.3], "PBEsol": [0.93, 0.93, 0.32], "LDA": [0.58, 0.58, 0.31]}, "the_cell's_lowest_and_highest_optical_vibration_per_cm": {"PBEsol": [39, 802]}, "gap_eV": {"r²SCAN+rVV10": 2.32, "PBEsol": 1.89, "LDA": 1.88, "HSE06": 3.44, "dielectric-dependent hybrid": 3.57}, "dielectric-dependent_hybrid's_share_of_exact_exchange": 0.184, "space_group": {"r²SCAN+rVV10": "I4/mmm", "PBEsol": "I4/mmm", "LDA": "I4/mmm"}, "a_b_c_A": {"r²SCAN+rVV10": [3.91, 3.91, 20.227], "PBEsol": [3.906, 3.906, 20.156], "LDA": [3.869, 3.869, 19.967]}, "angles_deg": {"r²SCAN+rVV10": [90.0, 90.0, 90.0], "PBEsol": [90.0, 90.0, 90.0], "LDA": [90.0, 90.0, 90.0]}, "volume_per_formula_unit_A3": {"r²SCAN+rVV10": 154.62, "PBEsol": 153.74, "LDA": 149.44}, "mean_polar_shift_of_Ti_along_a_b_c_A": {"r²SCAN+rVV10": [0.0, 0.0, 0.0], "PBEsol": [0.0, 0.0, 0.0], "LDA": [0.0, 0.0, 0.0]}, "mean_angle_at_the_anions_that_join_octahedra_deg": {"r²SCAN+rVV10": 178.6, "PBEsol": 178.5, "LDA": 178.4}, "as_a_film": {"normal_along_a_b_c": [0.0, 0.0, 1.0], "mean_stress_in_the_plane_GPa": {"r²SCAN+rVV10": 1.6, "PBEsol": 1.5, "LDA": 1.7}, "energy_over_the_stress-free_cell_meV_per_formula_unit": {"r²SCAN+rVV10": 7.7, "PBEsol": 7.4, "LDA": 7.7}}, "what_explains_them_in_r²SCAN+rVV10": {"by_element": {"Sr": {"mean_bond_A": 2.693, "shortest_bond_A": 2.469, "coordination": 9.7, "largest_shift_A": 0.01, "mean_PBEsol_born_charge_along_a_b_c_e": [2.44, 2.44, 2.69]}, "Ti": {"mean_bond_A": 1.957, "shortest_bond_A": 1.946, "coordination": 6.0, "largest_shift_A": 0.04, "mean_PBEsol_born_charge_along_a_b_c_e": [7.03, 7.03, 5.89]}, "O": {"largest_shift_A": 0.05, "mean_PBEsol_born_charge_along_a_b_c_e": [-3.05, -3.05, -2.84]}}, "framework's_bonds": {"ideal": 24, "lost": 0, "new": 0}, "valence_edge": {"over_the_mean_potential_at_the_oxygen_cores_eV": 122.03, "elements'_shares": {"O": 0.98}}, "conduction_edge": {"over_the_mean_potential_at_the_oxygen_cores_eV": 124.35, "elements'_shares": {"Ti": 0.94}}}, "changes": {"from": "Ruddlesden–Popper Sr₃Ti₂O₇, as a (001) film at 0% biaxial strain", "1000 over the static permittivity normal to the film": {"r²SCAN+rVV10": 1.5, "PBEsol": 1.5, "LDA": 1.5, "methods_agree_on_the_sign": "yes"}, "1000 over the mean static permittivity": {"r²SCAN+rVV10": -3.8, "PBEsol": -3.9, "LDA": -3.4, "methods_agree_on_the_sign": "yes"}, "the permittivity between fields of ±1 MV/cm normal to the film": {"r²SCAN+rVV10": -1.1, "PBEsol": -1.4, "LDA": -1.1, "methods_agree_on_the_sign": "yes"}, "the gap, in eV": {"r²SCAN+rVV10": -0.03, "PBEsol": -0.03, "LDA": -0.03, "HSE06": -0.03, "dielectric-dependent hybrid": -0.04, "methods_agree_on_the_sign": "yes"}}, "wholly_in_r²SCAN+rVV10": {"method": "The same structure and force constants, with r²SCAN+rVV10's own optical permittivity and Born charges, from finite fields on a k-mesh of their own. In tests in PBEsol, such meshes made the optical permittivity 2 to 3% too low.", "static_permittivity_along_a_b_c": [222, 222, 25.8], "optical_permittivity_along_a_b_c": [4.95, 4.95, 4.8]}, "r²SCAN+rVV10_structure": {"cell_A": [[3.91, 3.91, 0.0], [3.91, -3.91, 0.0], [-1.955, -1.955, -10.113]], "fractional_positions": {"Sr": "0.1842 0.5000 0.3683; 0.0000 0.5000 0.0000; 0.6842 0.0000 0.3683; 0.3158 0.0000 0.6317; 0.5000 0.0000 0.0000; 0.8158 0.5000 0.6317", "Ti": "0.4024 0.5000 0.8048; 0.0976 0.0000 0.1952; 0.9024 0.0000 0.8048; 0.5976 0.5000 0.1952", "O": "0.1539 0.2500 0.8078; 0.1539 0.7500 0.8078; 0.3062 0.5000 0.6125; 0.3461 0.2500 0.1922; 0.6539 0.2500 0.8078; 0.1938 0.0000 0.3875; 0.8062 0.0000 0.6125; 0.0000 0.0000 0.0000; 0.3461 0.7500 0.1922; 0.6539 0.7500 0.8078; 0.8461 0.7500 0.1922; 0.8461 0.2500 0.1922; 0.6938 0.5000 0.3875; 0.5000 0.5000 0.0000"}}, "run_times": ["a search with the learned potential PET-MAD, 2 runs (24 atoms): 75 to 84 s each on 16 vCPUs (AMD EPYC).", "PBEsol relaxation in VASP, 4 runs (24 atoms): 230 to 430 s each on 16 vCPUs (AMD EPYC).", "PBEsol forces on displaced atoms in VASP, 4 runs (24 atoms): 630 to 1,053 s each on 16 vCPUs (AMD EPYC, Intel Xeon).", "r²SCAN+rVV10 relaxation in VASP, 2 runs (24 atoms): 973 to 1,223 s each on 16 vCPUs (AMD EPYC).", "PBEsol permittivity and Born charges by perturbation theory in VASP, 3 runs (24 atoms): 1,076 to 2,142 s each on 16 vCPUs (AMD EPYC, Intel Xeon).", "r²SCAN+rVV10 forces on displaced atoms in VASP, 7 runs (24 atoms): 713 to 2,254 s each on 16 vCPUs (AMD EPYC, Intel Xeon).", "r²SCAN+rVV10 relaxation under constant forces in VASP (24 atoms): 929 s on 16 vCPUs (AMD EPYC).", "r²SCAN+rVV10 levels on a fine mesh in VASP (24 atoms): 247 s on 16 vCPUs (AMD EPYC).", "PBEsol relaxation under constant forces in VASP (24 atoms): 280 s on 16 vCPUs (AMD EPYC).", "PBEsol levels on a fine mesh in VASP, 3 runs (24 atoms): 102 to 216 s each on 16 vCPUs (AMD EPYC, Intel Xeon).", "LDA relaxation in VASP, 2 runs (24 atoms): 243 to 263 s each on 16 vCPUs (Intel Xeon).", "LDA forces on displaced atoms in VASP, 3 runs (24 atoms): 237 to 796 s each on 16 vCPUs (AMD EPYC, Intel Xeon).", "LDA permittivity and Born charges by perturbation theory in VASP (24 atoms): 916 s on 16 vCPUs (AMD EPYC).", "LDA relaxation under constant forces in VASP (24 atoms): 262 s on 16 vCPUs (AMD EPYC).", "LDA levels on a fine mesh in VASP (24 atoms): 168 s on 16 vCPUs (AMD EPYC).", "HSE06 single point in VASP, 2 runs (24 atoms): 593 to 751 s each on 32 vCPUs (AMD EPYC).", "dielectric-dependent hybrid single point in VASP (24 atoms): 554 s on 32 vCPUs (AMD EPYC).", "r²SCAN+rVV10 permittivity and Born charges in finite fields in VASP (24 atoms): 2,146 s on 32 vCPUs (AMD EPYC)."]}